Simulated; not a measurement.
{"formula": "Ca3AsP", "space_group": "P2_1/c", "property": "Seebeck coefficient against doping and temperature", "of": {"carriers": "electrons"}, "method": {"name": "Boltzmann equation at a constant relaxation time, on HSE06's bands with spin–orbit coupling, as our own script fitted them to its levels and r²SCAN's", "program": "The DFT code and BoltzTraP2 26.3.1", "known_error": "In our only tests with gaps over 1 eV in r²SCAN, on three oxides and TiCoSb, whose gaps reach 2.2 eV, it fell short of all 14 measured coefficients, typically by a third. Our checks add no k-points between the lines that a note describes, so a value can occasionally be off by several times what they show, above all where many bands cross near an edge, as in a supercell."}, "notes": ["Each mass is that of one parabolic band with as many electrons and the same conductivity or Seebeck coefficient.", "The values without an axis are for grains of all orientations side by side. In so low a symmetry the axes are the conductivity's principal ones, which are found anew at each doping and temperature.", "While one sign of carrier conducts, the coefficient depends on how the relaxation time changes with energy, and not on its length. The second set of values has scattering in proportion to the density of states, which in doped crystals missed measurements by more, nearly always falling short, and sometimes had the wrong sign.", "The highest power factor is sought among the dopings of 10¹⁷ to 10²¹ per cm³ that give the coefficient the carriers' own sign, and leave the Fermi level within 0.5 eV of the gap.", "Doping only moves the Fermi level in the static crystal's bands, which is crude at 10²¹ per cm³. Phonon drag and polarons are left out, and whether the crystal can be so doped or so heated isn't calculated.", "The remaining notes are on the crystal's structure and ground state.", "The gap in r²SCAN+rVV10 is typically 20 to 30% too narrow, by our tests."], "values": {"net_doping_per_cm3": [1e+18, 1e+19, 1e+20, 1e+21], "seebeck_coefficient_microvolt_per_K": {"300 K": [null, null, null, -59], "600 K": [-506, -318, -179, -95], "900 K": [-636, -441, -262, -126]}, "seebeck_coefficient_with_scattering_by_density_of_states_microvolt_per_K": {"300 K": [null, null, 26, 98], "600 K": [-398, null, null, 80], "900 K": [-505, -308, null, 33]}, "seebeck_coefficient_by_axis_microvolt_per_K": {"best conducting": {"300 K": [-338, null, null, -55], "600 K": [-510, -321, -181, -91], "900 K": [-638, -442, -262, -120]}, "second": {"300 K": [null, null, null, -41], "600 K": [-511, -322, -175, -80], "900 K": [-630, -434, -253, -118]}, "third": {"300 K": [-309, -125, -67, -111], "600 K": [-482, -297, -188, -140], "900 K": [-646, -453, -284, -161]}}, "conductivity_over_relaxation_time_1e18_per_ohm_m_s": {"300 K": [null, 0.89, 5.3, 16], "600 K": [0.048, 0.45, 3.1, 13], "900 K": [0.022, 0.21, 1.8, 10]}, "conductivity_over_relaxation_time_by_axis_1e18_per_ohm_m_s": {"best conducting": {"300 K": [0.12, 1.1, 7.5, 23], "600 K": [0.062, 0.59, 4.2, 18], "900 K": [0.029, 0.28, 2.4, 14]}, "second": {"300 K": [null, 1.1, 6.9, 18], "600 K": [0.059, 0.56, 3.9, 15], "900 K": [0.027, 0.26, 2.3, 12]}, "third": {"300 K": [0.056, 0.47, 1.4, 7.5], "600 K": [0.022, 0.2, 1.2, 6.2], "900 K": [0.0097, 0.095, 0.81, 5.3]}}, "undoped_seebeck_coefficient_microvolt_per_K": {"900 K": 32}, "undoped_seebeck_coefficient_with_scattering_by_density_of_states_microvolt_per_K": {"900 K": -662}, "undoped_seebeck_coefficient_by_axis_microvolt_per_K": {"best conducting": {"900 K": 654}, "second": {"900 K": -161}, "third": {"900 K": -642}}, "undoped_conductivity_over_relaxation_time_1e18_per_ohm_m_s": {"900 K": 0.00059}, "undoped_conductivity_over_relaxation_time_by_axis_1e18_per_ohm_m_s": {"best conducting": {"900 K": 0.0007}, "second": {"900 K": 0.00059}, "third": {"900 K": 0.00047}}, "undoped_carriers_of_each_sign_per_cm3": {"900 K": 1.4e+16}, "fermi_level_above_the_conduction_band_bottom_eV": {"300 K": [-0.03, 0.04, 0.17, 0.28], "600 K": [-0.16, -0.04, 0.09, 0.25], "900 K": [-0.36, -0.18, 0.0, 0.21]}, "conductivity_mass_in_electron_masses": {"300 K": [null, 0.32, 0.54, 1.8], "600 K": [0.59, 0.63, 0.91, 2.2], "900 K": [1.3, 1.3, 1.5, 2.7]}, "seebeck_mass_in_electron_masses": {"300 K": [null, null, null, 2.0], "600 K": [0.55, 0.59, 0.86, 1.7], "900 K": [1.0, 1.0, 1.2, 1.6]}, "highest_power_factor_over_relaxation_time_1e10_W_per_m_K2_s": {"300 K": null, "600 K": 13, "900 K": 18}, "doping_at_that_power_factor_per_cm3": {"300 K": null, "600 K": 5e+20, "900 K": 6e+20}, "seebeck_coefficient_at_that_power_factor_microvolt_per_K": {"300 K": null, "600 K": -119, "900 K": -156}, "with_a_coefficient_of_at_least_100_microvolt_per_K": {"highest_power_factor_over_relaxation_time_1e10_W_per_m_K2_s": {"300 K": null}, "doping_at_that_power_factor_per_cm3": {"300 K": null}, "seebeck_coefficient_at_that_power_factor_microvolt_per_K": {"300 K": null}}, "gap_of_these_bands_eV": 1.48}, "structure": {"cell": {"a": 8.356, "b": 7.879, "c": 8.093, "beta": 98.26}, "sites": [["Ca", "4e", 0.0609, 0.0098, 0.222], ["Ca", "4e", 0.2769, 0.1103, 0.5876], ["Ca", "4e", 0.3758, 0.6962, 0.4969], ["As", "4e", 0.4169, 0.0746, 0.262], ["P", "4e", 0.056, 0.7187, 0.0111]], "relaxed_in": "r²SCAN+rVV10", "starting_structure": "a calculated one from the Alexandria database"}, "ground_state": {"method": "r²SCAN+rVV10", "program": "dft", "energy_above_hull_meV_per_atom": 36, "magnetic_order": "none"}, "notes_on_the_results": {"notes": ["The bands are r²SCAN's, corrected by a fit to HSE06's own levels at 47 k-points. Near the edges the fit misses a point that is left out of it by about 10 meV, on average.", "The bands have a gap of 1.48 eV, against a gap of 1.28 eV in r²SCAN with spin–orbit coupling.", "Within 0.3 eV of their bottom, the conduction bands have minima at Γ (one valley), at the zone-boundary point k = (0, 0, 0.5) (one valley, shared by 2 bands, 0.24 eV higher) and at the zone-boundary point k = (0.5, 0, 0) (one valley, 0.28 eV higher). Here k is in the reciprocal axes of the conventional cell. Valleys with a barrier of under 15 meV between them count as one. Where two bands cross, the interpolation can make the crossing look like a valley.", "The sums count the calculated bands' states within 1.2 eV of the band edges, with BoltzTraP2's limit on the Fermi function's argument (fd._FD_XMAX) set to 60. For the second set, our script finds the mean squared velocity at each energy in bins of 0.005 meV, on up to eight randomly shifted k-meshes.", "BoltzTraP2 interpolated the bands from 928 k-points that symmetry leaves distinct, and misses further points near the edges by about 1 meV. The crystal's lattice planes lie up to 8.3 Å apart, so each k-point near a band edge was put on a line of 12 across the zone, at right angles to those planes. As a check, the sums were repeated with lines of half as many, and with a Fourier series that is smoother from one line to the next, each time with other random shifts. That changes the given tables of Seebeck coefficients and conductivities by 5% or less, with a coefficient's size taken as at least 86 μV/K and at most 500. Any that it changes by over 5%, or doesn't give, is null, as is an axis's coefficient wherever its conductivity is. So is any mass or power factor that rests on one, or itself changes by over 10%, or whose best doping isn't settled.", "The undoped values hang on the gap, and the coefficient above all on the assumption that electrons and holes have the same relaxation time. At 900 K the two sets disagree even in its sign, so the bands alone don't settle it. At 900 K they hold only for a perfect crystal, since a real one's defects can outnumber so few carriers. At 300 and 600 K so few carriers cross the gap that they aren't given."]}, "run_times": {"this_property": ["r²SCAN single point (20 atoms, 3×3×3 k-mesh): 14 s on 4 vCPUs (AMD EPYC).", "r²SCAN single point (20 atoms, 90 k-points): 16 s on 16 vCPUs (AMD EPYC).", "r²SCAN single point with band energies, 2 runs (20 atoms, 3×3×3 k-mesh): 10 s (bands at 15 k-points) and 18 s (bands at 53 k-points) on 16 vCPUs (AMD EPYC).", "r²SCAN+SOC single point with band energies, 8 runs (20 atoms, 3×3×3 k-mesh): from 29 s (bands at 4 k-points) to 2.4 min (bands at 62 k-points) on 16 vCPUs, summing to 9.0 min.", "Gaussian-process model of a hybrid's correction to the bands, 4 runs: 1 to 2 s each on 4 vCPUs (AMD EPYC), summing to 6 s.", "HSE06+SOC single point with band energies, 6 runs (20 atoms, 8 k-points, light settings): from 2.2 min to 4.1 min (both of those: bands at 6 k-points) on 32 vCPUs (Intel Xeon), summing to 17 min.", "r²SCAN+SOC single point with band energies, 10 runs (20 atoms, 3×3×3 k-mesh): from 82 s (bands at 70 k-points) to 5.2 min (bands at 69 k-points) on 16 vCPUs (Intel Xeon), summing to 31 min.", "BoltzTraP2, band interpolation and Boltzmann transport, 3 runs (20 atoms, 15 bands): from 15 s to 41 s (both of those: 928 irreducible k-points) on 4 vCPUs (AMD EPYC), summing to 84 s.", "BoltzTraP2, band interpolation and search for valleys (20 atoms, 15 bands, 236 irreducible k-points): 8 s on 4 vCPUs (AMD EPYC).", "Together these used 20 vCPU-hours."]}}